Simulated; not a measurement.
{"series": "Ions by the loss of Br from SnFBrₙ, in the gas", "what_changes": "the number of Br ligands, n", "about": "These values are gathered from the members' own records, and the series may have further members that aren't given here. A pair of members is compared in the methods that have both. The methods disagree on it if two put it in opposite orders, each by more than any stated margin, and it's otherwise too close to tell if one is within that margin. Signs are counted likewise. A percentage is null where the mean size is within the margin. Agreement between methods doesn't show that they're right.", "quantities": [{"quantity": "the threshold at 0 K of dissociative attachment, with the electron on what is lost, in eV", "methods_and_checks": ["A threshold is the least energy that an electron has to bring for the parts at rest, with no barrier or resonance calculated, and a negative one means that the step gives out energy. Single points in PySCF, in a triple-zeta basis with diffuse functions (quadruple zeta for CCSD(T)), on ωB97X-D3(BJ) structures, with a shared spin–orbit shift and, unless the value is vertical, zero-point energy. A member may never have been made. Each ion has the lowest form that any start reached. Other isomers weren't searched for, and may lie lower. Thresholds of attachment aren't checked against measurements."], "members": [{"member": "e⁻ + SnFBr → SnF + Br⁻", "ωB97M-V": 0.15, "PBE0-D3(BJ)": 0.23, "r²SCAN-D4": 0.24, "B2GP-PLYP-D3(BJ)": 0.26, "CCSD(T)": 0.18}, {"member": "e⁻ + SnFBr2 → SnFBr + Br⁻", "ωB97M-V": -2.02, "PBE0-D3(BJ)": -1.87, "r²SCAN-D4": -1.82, "B2GP-PLYP-D3(BJ)": -2.0, "CCSD(T)": -2.05}, {"member": "e⁻ + SnFBr3 → SnFBr2 + Br⁻", "ωB97M-V": -0.32, "PBE0-D3(BJ)": -0.32, "r²SCAN-D4": -0.39, "B2GP-PLYP-D3(BJ)": -0.27, "CCSD(T)": -0.24}], "agreement": {"margin": 0.05, "all methods": {"on_each_member's_sign": {"agree": 3, "disagree": 0}, "on_each_pair's_order": {"agree": 3, "disagree": 0}}, "PBE0-D3(BJ) against ωB97M-V": {"on_each_member's_sign": {"agree": 3, "disagree": 0}, "on_each_pair's_order": {"agree": 3, "disagree": 0}, "mean_difference": 0.0767, "mean_absolute_difference_as_percent_of_the_mean_size": 9.2, "mean_absolute_difference_in_changes_between_members_as_percent_of_their_mean_size": 6.9}, "r²SCAN-D4 against ωB97M-V": {"on_each_member's_sign": {"agree": 3, "disagree": 0}, "on_each_pair's_order": {"agree": 3, "disagree": 0}, "mean_difference": 0.0733, "mean_absolute_difference_as_percent_of_the_mean_size": 14.5, "mean_absolute_difference_in_changes_between_members_as_percent_of_their_mean_size": 12.4}, "B2GP-PLYP-D3(BJ) against ωB97M-V": {"on_each_member's_sign": {"agree": 3, "disagree": 0}, "on_each_pair's_order": {"agree": 3, "disagree": 0}, "mean_difference": 0.06, "mean_absolute_difference_as_percent_of_the_mean_size": 7.2, "mean_absolute_difference_in_changes_between_members_as_percent_of_their_mean_size": 4.1}, "CCSD(T) against ωB97M-V": {"on_each_member's_sign": {"agree": 3, "disagree": 0}, "on_each_pair's_order": {"agree": 3, "disagree": 0}, "mean_difference": 0.0267, "mean_absolute_difference_as_percent_of_the_mean_size": 5.6, "mean_absolute_difference_in_changes_between_members_as_percent_of_their_mean_size": 5.1}}}, {"quantity": "the threshold at 0 K of dissociative ionisation, in eV", "methods_and_checks": ["A threshold is the least energy that an electron has to bring for the parts at rest, with no barrier or resonance calculated, and a negative one means that the step gives out energy. Single points in PySCF, in a triple-zeta basis with diffuse functions (quadruple zeta for CCSD(T)), on ωB97X-D3(BJ) structures, with a shared spin–orbit shift and, unless the value is vertical, zero-point energy. A member may never have been made. Each ion has the lowest form that any start reached. Other isomers weren't searched for, and may lie lower. The check that follows covers only the members that are marked as within it. On 16 measured thresholds of dissociative ionisation (of halomethanes, three hydrides and three carbonyls), ωB97M-V is off by a mean of 0.25 eV (2.1%), which passes the limit of 3% that was set beforehand, as do its trends."], "members": [{"member": "e⁻ + SnFBr → SnF⁺ + Br + 2 e⁻", "ωB97M-V": 10.61, "PBE0-D3(BJ)": 10.78, "r²SCAN-D4": 10.9, "B2GP-PLYP-D3(BJ)": 10.7, "CCSD(T)": 10.68}, {"member": "e⁻ + SnFBr2 → SnFBr⁺ + Br + 2 e⁻", "ωB97M-V": 11.31, "PBE0-D3(BJ)": 11.4, "r²SCAN-D4": 11.49, "B2GP-PLYP-D3(BJ)": 11.36, "CCSD(T)": 11.37}, {"member": "e⁻ + SnFBr3 → SnFBr2⁺ + Br + 2 e⁻", "ωB97M-V": 11.61, "PBE0-D3(BJ)": 11.65, "r²SCAN-D4": 11.71, "B2GP-PLYP-D3(BJ)": 11.64, "CCSD(T)": 11.67}], "agreement": {"margin": 0.05, "all methods": {"on_each_member's_sign": {"agree": 3, "disagree": 0}, "on_each_pair's_order": {"agree": 3, "disagree": 0}}, "PBE0-D3(BJ) against ωB97M-V": {"on_each_member's_sign": {"agree": 3, "disagree": 0}, "on_each_pair's_order": {"agree": 3, "disagree": 0}, "mean_difference": 0.1, "mean_absolute_difference_as_percent_of_the_mean_size": 0.9, "mean_absolute_difference_in_changes_between_members_as_percent_of_their_mean_size": 13.0}, "r²SCAN-D4 against ωB97M-V": {"on_each_member's_sign": {"agree": 3, "disagree": 0}, "on_each_pair's_order": {"agree": 3, "disagree": 0}, "mean_difference": 0.19, "mean_absolute_difference_as_percent_of_the_mean_size": 1.7, "mean_absolute_difference_in_changes_between_members_as_percent_of_their_mean_size": 19.0}, "B2GP-PLYP-D3(BJ) against ωB97M-V": {"on_each_member's_sign": {"agree": 3, "disagree": 0}, "on_each_pair's_order": {"agree": 3, "disagree": 0}, "mean_difference": 0.0567, "mean_absolute_difference_as_percent_of_the_mean_size": 0.5, "mean_absolute_difference_in_changes_between_members_as_percent_of_their_mean_size": 6.0}, "CCSD(T) against ωB97M-V": {"on_each_member's_sign": {"agree": 3, "disagree": 0}, "on_each_pair's_order": {"agree": 3, "disagree": 0}, "mean_difference": 0.0633, "mean_absolute_difference_as_percent_of_the_mean_size": 0.6, "mean_absolute_difference_in_changes_between_members_as_percent_of_their_mean_size": 1.0}}}, {"quantity": "the threshold at 0 K of dissociative attachment, with the electron on what remains, in eV", "methods_and_checks": ["A threshold is the least energy that an electron has to bring for the parts at rest, with no barrier or resonance calculated, and a negative one means that the step gives out energy. Single points in PySCF, in a triple-zeta basis with diffuse functions (quadruple zeta for CCSD(T)), on ωB97X-D3(BJ) structures, with a shared spin–orbit shift and, unless the value is vertical, zero-point energy. A member may never have been made. Each ion has the lowest form that any start reached. Other isomers weren't searched for, and may lie lower. Thresholds of attachment aren't checked against measurements."], "members": [{"member": "e⁻ + SnFBr → SnF⁻ + Br", "ωB97M-V": 2.33, "PBE0-D3(BJ)": 2.34, "r²SCAN-D4": 2.34, "B2GP-PLYP-D3(BJ)": 2.44, "CCSD(T)": 2.33}, {"member": "e⁻ + SnFBr2 → SnFBr⁻ + Br", "ωB97M-V": -0.22, "PBE0-D3(BJ)": -0.06, "r²SCAN-D4": 0.01, "B2GP-PLYP-D3(BJ)": -0.16, "CCSD(T)": -0.21}, {"member": "e⁻ + SnFBr3 → SnFBr2⁻ + Br", "ωB97M-V": -1.13, "PBE0-D3(BJ)": -1.0, "r²SCAN-D4": -0.98, "B2GP-PLYP-D3(BJ)": -1.11, "CCSD(T)": -1.07}], "agreement": {"margin": 0.05, "all methods": {"on_each_member's_sign": {"agree": 2, "disagree": 0, "too_close_to_tell": 1}, "on_each_pair's_order": {"agree": 3, "disagree": 0}}, "PBE0-D3(BJ) against ωB97M-V": {"on_each_member's_sign": {"agree": 3, "disagree": 0}, "on_each_pair's_order": {"agree": 3, "disagree": 0}, "mean_difference": 0.1, "mean_absolute_difference_as_percent_of_the_mean_size": 8.2, "mean_absolute_difference_in_changes_between_members_as_percent_of_their_mean_size": 4.3}, "r²SCAN-D4 against ωB97M-V": {"on_each_member's_sign": {"agree": 2, "disagree": 0, "too_close_to_tell": 1}, "on_each_pair's_order": {"agree": 3, "disagree": 0}, "mean_difference": 0.13, "mean_absolute_difference_as_percent_of_the_mean_size": 10.6, "mean_absolute_difference_in_changes_between_members_as_percent_of_their_mean_size": 6.4}, "B2GP-PLYP-D3(BJ) against ωB97M-V": {"on_each_member's_sign": {"agree": 3, "disagree": 0}, "on_each_pair's_order": {"agree": 3, "disagree": 0}, "mean_difference": 0.0633, "mean_absolute_difference_as_percent_of_the_mean_size": 5.2, "mean_absolute_difference_in_changes_between_members_as_percent_of_their_mean_size": 2.6}, "CCSD(T) against ωB97M-V": {"on_each_member's_sign": {"agree": 3, "disagree": 0}, "on_each_pair's_order": {"agree": 3, "disagree": 0}, "mean_difference": 0.0233, "mean_absolute_difference_as_percent_of_the_mean_size": 1.9, "mean_absolute_difference_in_changes_between_members_as_percent_of_their_mean_size": 1.7}}}]}